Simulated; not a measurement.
{"formula": "MnPtSnO6", "space_group": "P4_2nm", "property": "magnetic ground state among collinear orders", "method": {"name": "r²SCAN+U (U = 1.7 eV on Mn)", "program": "dft", "known_error": "On oxides and halides with a U in our tests, it told rightly whether a magnet has a net moment or is an antiferromagnet in 158 of 184, missed measured ordered moments by 0.3 μB on average, and gave an order to 10 of 11 that really have none. Its competing phases and elements may have used one too. Put on one zero, their energies agreed within 0.13 meV per atom in nine of ten, but about one magnetic run in fifty ended in another state."}, "notes": ["The moments are spins alone, and a site's is that within a sphere whose radius is about 0.4 of its atom's shortest bond.", "The values with spin–orbit coupling rest on a further run, with no atom moved and the spins started along c. All the others leave it out.", "In our tests on oxides, the gap in r²SCAN with a U missed measured ones by 0.5 eV on average, and was about as often too wide as too narrow."], "caution": "Some of these results are doubtful; see the notes after them.", "values": {"magnetic_order": "antiferromagnetic", "kind_of_order_is_decided_in_this_method": true, "net_moment_μB_per_formula_unit": 0.0, "site_moments_μB": {"Mn": [2.63, -2.63]}, "with_spin_orbit": {"sizes_of_spin_moments_μB": {"Mn": 2.63}}, "without_it_on_the_same_k_points": {"sizes_of_spin_moments_μB": {"Mn": 2.63}}, "list_of_orders": [{"order": "the ground state's order (spins opposed in half of the Mn–Mn pairs at 4.57 Å and half at 5.65 Å)", "energy_meV_per_magnetic_atom": -4.1}, {"order": "spins opposed in all of the Mn–Mn pairs at 4.57 Å and half at 5.65 Å", "energy_meV_per_magnetic_atom": -3.0}, {"order": "parallel spins", "energy_meV_per_magnetic_atom": 0}, {"order": "spins opposed in none of the Mn–Mn pairs at 4.57 Å and half at 5.65 Å", "energy_meV_per_magnetic_atom": 0.2}]}, "structure": {"cell": {"a": 4.567, "c": 9.283}, "sites": [["Mn", "2a", 0, 0, 0], ["Pt", "2a", 0, 0, 0.3345], ["Sn", "2a", 0, 0, 0.6676], ["O", "4c", 0.1839, 0.1839, 0.1597], ["O", "4c", 0.1915, 0.1915, 0.8413], ["O", "4c", 0.202, 0.202, 0.4993]], "relaxed_in": "r²SCAN+U (U = 1.7 eV on Mn)", "starting_structure": "a calculated one from the Alexandria database"}, "ground_state": {"method": "r²SCAN+U", "program": "dft", "energy_above_hull_meV_per_atom": 44}, "notes_on_the_results": {"notes": ["By their coarse meshes of k-points, the list's energies can be several meV off.", "Spins are opposed in half of the Mn–Mn pairs at 4.57 Å and in half at 5.65 Å. The spins form (100) layers 2.3 Å apart, two up and two down.", "This is the lowest state found from 13 collinear starts. The list's distances and energies, per Mn, are from rougher runs with fewer k-points, on the structure relaxed from parallel spins. With the full k-points, and relaxed only where that promised a gain, this state lies 4.1 meV per Mn below parallel spins. Relaxing this order promised next to no gain, so its structure is the one to which the parallel start relaxed. The list leaves out further states, from +0.4 up."]}}